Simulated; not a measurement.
{"formula": "C5H12N2O3", "space_group": "P2/c", "property": "effective masses", "method": {"name": "r²SCAN+rVV10 without spin–orbit coupling or phonons, as the bare bands' conductivity masses, averaged over each edge's carriers at 300 K", "program": "The DFT code and BoltzTraP2 26.3.1"}, "notes": ["A carrier's mass is the harmonic mean over directions.", "The distance to the next band is the least at one k-point, among the states within 0.1 eV of the edge.", "Coordinates of k are in the reciprocal axes of the conventional cell.", "The remaining notes are on the crystal's structure and ground state.", "In a crystal of molecules, the gap in r²SCAN+rVV10 was typically 35 to 45% narrower than by G₀W₀ in our tests."], "caution": "Some of these results are doubtful; see the notes after them.", "values": {"electron_mass_mₑ": 2.5, "electron_masses_by_direction_mₑ": {"at 9° from [10−1]": 1.1, "at 22° from [101]": 5.5, "along b": 6.9}, "electron_density_of_states_mass_mₑ": 4.2, "effective_density_of_conduction_states_at_300_K_per_cm3": 2.1e+20, "conduction_bottom_at": "Γ", "distance_to_the_next_conduction_band_eV": 0.04, "hole_mass_mₑ": 4.5, "hole_masses_by_direction_mₑ": {"along b": 1.9, "at 19° from a": 8.5, "at 19° from the normal to the ab plane": 33}, "hole_density_of_states_mass_mₑ": 6.2, "effective_density_of_valence_states_at_300_K_per_cm3": 3.9e+20, "valence_top_at": "zone-boundary point k = (0.5, 0.5, 0)", "distance_to_the_next_valence_band_eV": 0.0}, "structure": {"cell": {"a": 6.727, "b": 4.474, "c": 11.807, "beta": 96.16}, "sites": [["C", "2e", 0, 0.1329, 0.25], ["C", "4g", 0.2916, 0.4948, 0.9762], ["C", "4g", 0.4315, 0.44, 0.8865], ["H", "4g", 0.1281, 0.2501, 0.6947], ["H", "4g", 0.1552, 0.3634, 0.9585], ["H", "4g", 0.2308, 0.0956, 0.1547], ["H", "4g", 0.2516, 0.2669, 0.4782], ["H", "4g", 0.3659, 0.4758, 0.3044], ["H", "4g", 0.461, 0.1992, 0.8797], ["O", "2e", 0, 0.4123, 0.25], ["O", "4g", 0.3834, 0.4058, 0.0858], ["N", "4g", 0.1273, 0.0233, 0.6916]], "relaxed_in": "r²SCAN+rVV10", "starting_structure": "a measured one from the Crystallography Open Database"}, "ground_state": {"method": "r²SCAN+rVV10", "program": "dft", "energy_above_hull_meV_per_atom": 152, "magnetic_order": "none"}, "notes_on_the_results": {"notes": ["The remaining notes are on the crystal's structure and ground state.", "Its volume ends 6% smaller than in the measured structure from which it began. The calculation leaves out thermal and zero-point expansion."], "on_the_method": {"known_error": "We have no test on crystals of molecules or on bands as narrow as its holes', whose masses depend strongly on the functional, and whose real carriers often hop as small polarons."}}, "run_times": {"this_property": ["r²SCAN+rVV10 single point with band energies, 6 runs (44 atoms, 30 k-points): from 6 s (bands at 17 k-points) to 19 s (bands at 264 k-points) on 16 vCPUs, summing to 83 s.", "BoltzTraP2, band interpolation and Boltzmann transport (44 atoms, 9 bands, 582 irreducible k-points): 22 s on 4 vCPUs (AMD EPYC).", "Together these used 24 vCPU-minutes."]}}